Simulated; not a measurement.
{"series": "Core levels after adsorption of HfCp2Cl2 on amorphous SiO₂", "what_changes": "how the surface is ended", "about": "These values are gathered from the members' own records, and the series may have further members that aren't given here. A pair of members is compared in the methods that have both. The methods disagree on it if two put it in opposite orders, each by more than any stated margin, and it's otherwise too close to tell if one is within that margin. Signs are counted likewise. A percentage is null where the mean size is within the margin. Agreement between methods doesn't show that they're right.", "quantities": [{"quantity": "Hf 4f7/2 binding energy from the clean face's vacuum level, in eV", "methods_and_checks": ["Plane-wave PAW DFT in VASP 6.6.1, as the difference of total energies with and without a core hole, corrected on a surface for the hole's periodic images. Each functional takes the same structure, which r²SCAN+rVV10 in our DFT code relaxed, mostly from a learned potential's proposal. Each element's binding energies are tied to one measured line, so the functionals' agreement on their size shows little, and it's their changes between members that test them. The runs have a frozen core, and on our test molecules r²SCAN's 2p shifts of Al, Si, P and S were on average 6 to 7% larger than all-electron PySCF's, by up to 0.6 eV, and some metals' were off by as large a share or more. A small shift whose initial- and final-state parts nearly cancel can be off by a larger one. A member with unlike atoms of an element gives the sort that its note names. Unless the quantity names an element, that atom can be of another element from one member to the next, as the one that binds comes first. Outside metals each face has its own zero, its vacuum level, so a change of binding energy between faces includes that of their potentials, and spectra wouldn't show it as it stands. Members can differ in their site and coverage, and their own records have the known errors."], "members": [{"member": "amorphous SiO₂ with 4.1 OH per nm²", "note": "4f7/2 of Hf in HfCp2Cl2 (which has no bond to the surface), bonded to 2 Cl and 10 C; its sort is unchecked against measurements", "r²SCAN": 21.96, "HSE06": 21.82, "PBEsol": 21.67}, {"member": "dried amorphous SiO₂, with strained, exposed Si and 1.4 free OH per nm²", "note": "4f7/2 of Hf in HfCp2Cl2, bonded to 10 C and 2 Cl, and to O of the surface; its sort is unchecked against measurements", "r²SCAN": 23.08, "HSE06": 22.99, "PBEsol": 22.75}], "agreement": {"margin": 0.1, "all methods": {"on_each_member's_sign": {"agree": 2, "disagree": 0}, "on_each_pair's_order": {"agree": 1, "disagree": 0}}, "HSE06 against r²SCAN": {"on_each_member's_sign": {"agree": 2, "disagree": 0}, "on_each_pair's_order": {"agree": 1, "disagree": 0}, "mean_difference": -0.115, "mean_absolute_difference_as_percent_of_the_mean_size": 0.5, "mean_absolute_difference_in_changes_between_members_as_percent_of_their_mean_size": 4.5}, "PBEsol against r²SCAN": {"on_each_member's_sign": {"agree": 2, "disagree": 0}, "on_each_pair's_order": {"agree": 1, "disagree": 0}, "mean_difference": -0.31, "mean_absolute_difference_as_percent_of_the_mean_size": 1.4, "mean_absolute_difference_in_changes_between_members_as_percent_of_their_mean_size": 3.6}}}, {"quantity": "shift from free HfCp2Cl2's Hf bonded to 2 Cl and 10 C, in eV", "methods_and_checks": ["Plane-wave PAW DFT in VASP 6.6.1, as the difference of total energies with and without a core hole, corrected on a surface for the hole's periodic images. Each functional takes the same structure, which r²SCAN+rVV10 in our DFT code relaxed, mostly from a learned potential's proposal. Each element's binding energies are tied to one measured line, so the functionals' agreement on their size shows little, and it's their changes between members that test them. The runs have a frozen core, and on our test molecules r²SCAN's 2p shifts of Al, Si, P and S were on average 6 to 7% larger than all-electron PySCF's, by up to 0.6 eV, and some metals' were off by as large a share or more. A small shift whose initial- and final-state parts nearly cancel can be off by a larger one. A member with unlike atoms of an element gives the sort that its note names. Unless the quantity names an element, that atom can be of another element from one member to the next, as the one that binds comes first. Outside metals each face has its own zero, its vacuum level, so a change of binding energy between faces includes that of their potentials, and spectra wouldn't show it as it stands. Members can differ in their site and coverage, and their own records have the known errors."], "members": [{"member": "amorphous SiO₂ with 4.1 OH per nm²", "note": "4f7/2 of Hf in HfCp2Cl2 (which has no bond to the surface), bonded to 2 Cl and 10 C; counted from free HfCp2Cl2's Hf bonded to 2 Cl and 10 C; its sort is unchecked against measurements", "r²SCAN": -0.25, "HSE06": -0.26, "PBEsol": -0.28}, {"member": "dried amorphous SiO₂, with strained, exposed Si and 1.4 free OH per nm²", "note": "4f7/2 of Hf in HfCp2Cl2, bonded to 10 C and 2 Cl, and to O of the surface; counted from free HfCp2Cl2's Hf bonded to 2 Cl and 10 C; its sort is unchecked against measurements", "r²SCAN": 0.87, "HSE06": 0.91, "PBEsol": 0.8}], "agreement": {"margin": 0.1, "all methods": {"on_each_member's_sign": {"agree": 2, "disagree": 0}, "on_each_pair's_order": {"agree": 1, "disagree": 0}}, "HSE06 against r²SCAN": {"on_each_member's_sign": {"agree": 2, "disagree": 0}, "on_each_pair's_order": {"agree": 1, "disagree": 0}, "mean_difference": 0.015, "mean_absolute_difference_as_percent_of_the_mean_size": 4.5, "mean_absolute_difference_in_changes_between_members_as_percent_of_their_mean_size": 4.5}, "PBEsol against r²SCAN": {"on_each_member's_sign": {"agree": 2, "disagree": 0}, "on_each_pair's_order": {"agree": 1, "disagree": 0}, "mean_difference": -0.05, "mean_absolute_difference_as_percent_of_the_mean_size": 8.9, "mean_absolute_difference_in_changes_between_members_as_percent_of_their_mean_size": 3.6}}}, {"quantity": "Cl 2p3/2 binding energy from the clean face's vacuum level, in eV", "methods_and_checks": ["Plane-wave PAW DFT in VASP 6.6.1, as the difference of total energies with and without a core hole, corrected on a surface for the hole's periodic images. Each functional takes the same structure, which r²SCAN+rVV10 in our DFT code relaxed, mostly from a learned potential's proposal. Each element's binding energies are tied to one measured line, so the functionals' agreement on their size shows little, and it's their changes between members that test them. The runs have a frozen core, and on our test molecules r²SCAN's 2p shifts of Al, Si, P and S were on average 6 to 7% larger than all-electron PySCF's, by up to 0.6 eV, and some metals' were off by as large a share or more. A small shift whose initial- and final-state parts nearly cancel can be off by a larger one. A member with unlike atoms of an element gives the sort that its note names. Unless the quantity names an element, that atom can be of another element from one member to the next, as the one that binds comes first. Outside metals each face has its own zero, its vacuum level, so a change of binding energy between faces includes that of their potentials, and spectra wouldn't show it as it stands. Members can differ in their site and coverage, and their own records have the known errors."], "members": [{"member": "amorphous SiO₂ with 4.1 OH per nm²", "note": "2p3/2 of Cl in HfCp2Cl2 (which has no bond to the surface), bonded to Hf; the mean of 1 at 204.06 and 1 at 204.51 in r²SCAN; its sort is unchecked against measurements", "r²SCAN": 204.29, "HSE06": 204.25, "PBEsol": 204.32}, {"member": "dried amorphous SiO₂, with strained, exposed Si and 1.4 free OH per nm²", "note": "2p3/2 of Cl in HfCp2Cl2, bonded to Hf, and to Si of the surface; the mean of 1 at 205.60 and 1 at 205.99 in r²SCAN; its sort is unchecked against measurements", "r²SCAN": 205.8, "HSE06": 205.82, "PBEsol": 205.8}], "agreement": {"margin": 0.1, "all methods": {"on_each_member's_sign": {"agree": 2, "disagree": 0}, "on_each_pair's_order": {"agree": 1, "disagree": 0}}, "HSE06 against r²SCAN": {"on_each_member's_sign": {"agree": 2, "disagree": 0}, "on_each_pair's_order": {"agree": 1, "disagree": 0}, "mean_difference": -0.01, "mean_absolute_difference_as_percent_of_the_mean_size": 0.0, "mean_absolute_difference_in_changes_between_members_as_percent_of_their_mean_size": 4.0}, "PBEsol against r²SCAN": {"on_each_member's_sign": {"agree": 2, "disagree": 0}, "on_each_pair's_order": {"agree": 1, "disagree": 0}, "mean_difference": 0.015, "mean_absolute_difference_as_percent_of_the_mean_size": 0.0, "mean_absolute_difference_in_changes_between_members_as_percent_of_their_mean_size": 2.0}}}, {"quantity": "shift from free HfCp2Cl2's Cl bonded to Hf, in eV", "methods_and_checks": ["Plane-wave PAW DFT in VASP 6.6.1, as the difference of total energies with and without a core hole, corrected on a surface for the hole's periodic images. Each functional takes the same structure, which r²SCAN+rVV10 in our DFT code relaxed, mostly from a learned potential's proposal. Each element's binding energies are tied to one measured line, so the functionals' agreement on their size shows little, and it's their changes between members that test them. The runs have a frozen core, and on our test molecules r²SCAN's 2p shifts of Al, Si, P and S were on average 6 to 7% larger than all-electron PySCF's, by up to 0.6 eV, and some metals' were off by as large a share or more. A small shift whose initial- and final-state parts nearly cancel can be off by a larger one. A member with unlike atoms of an element gives the sort that its note names. Unless the quantity names an element, that atom can be of another element from one member to the next, as the one that binds comes first. Outside metals each face has its own zero, its vacuum level, so a change of binding energy between faces includes that of their potentials, and spectra wouldn't show it as it stands. Members can differ in their site and coverage, and their own records have the known errors."], "members": [{"member": "amorphous SiO₂ with 4.1 OH per nm²", "note": "2p3/2 of Cl in HfCp2Cl2 (which has no bond to the surface), bonded to Hf; the mean of 1 at -0.14 and 1 at 0.32 in r²SCAN; counted from free HfCp2Cl2's Cl bonded to Hf; its sort is unchecked against measurements", "r²SCAN": 0.09, "HSE06": 0.08, "PBEsol": 0.04}, {"member": "dried amorphous SiO₂, with strained, exposed Si and 1.4 free OH per nm²", "note": "2p3/2 of Cl in HfCp2Cl2, bonded to Hf, and to Si of the surface; the mean of 1 at 1.40 and 1 at 1.80 in r²SCAN; counted from free HfCp2Cl2's Cl bonded to Hf; its sort is unchecked against measurements", "r²SCAN": 1.6, "HSE06": 1.64, "PBEsol": 1.52}], "agreement": {"margin": 0.1, "all methods": {"on_each_member's_sign": {"agree": 1, "disagree": 0, "too_close_to_tell": 1}, "on_each_pair's_order": {"agree": 1, "disagree": 0}}, "HSE06 against r²SCAN": {"on_each_member's_sign": {"agree": 1, "disagree": 0, "too_close_to_tell": 1}, "on_each_pair's_order": {"agree": 1, "disagree": 0}, "mean_difference": 0.015, "mean_absolute_difference_as_percent_of_the_mean_size": 3.0, "mean_absolute_difference_in_changes_between_members_as_percent_of_their_mean_size": 3.3}, "PBEsol against r²SCAN": {"on_each_member's_sign": {"agree": 1, "disagree": 0, "too_close_to_tell": 1}, "on_each_pair's_order": {"agree": 1, "disagree": 0}, "mean_difference": -0.065, "mean_absolute_difference_as_percent_of_the_mean_size": 7.7, "mean_absolute_difference_in_changes_between_members_as_percent_of_their_mean_size": 2.0}}}, {"quantity": "C 1s binding energy from the clean face's vacuum level, in eV", "methods_and_checks": ["Plane-wave PAW DFT in VASP 6.6.1, as the difference of total energies with and without a core hole, corrected on a surface for the hole's periodic images. Each functional takes the same structure, which r²SCAN+rVV10 in our DFT code relaxed, mostly from a learned potential's proposal. Each element's binding energies are tied to one measured line, so the functionals' agreement on their size shows little, and it's their changes between members that test them. The runs have a frozen core, and on our test molecules r²SCAN's 2p shifts of Al, Si, P and S were on average 6 to 7% larger than all-electron PySCF's, by up to 0.6 eV, and some metals' were off by as large a share or more. A small shift whose initial- and final-state parts nearly cancel can be off by a larger one. A member with unlike atoms of an element gives the sort that its note names. Unless the quantity names an element, that atom can be of another element from one member to the next, as the one that binds comes first. Outside metals each face has its own zero, its vacuum level, so a change of binding energy between faces includes that of their potentials, and spectra wouldn't show it as it stands. Members can differ in their site and coverage, and their own records have the known errors."], "members": [{"member": "amorphous SiO₂ with 4.1 OH per nm²", "note": "1s of C in HfCp2Cl2 (which has no bond to the surface), bonded to H, 2 C and Hf; its sort is unchecked against measurements", "r²SCAN": 290.07, "HSE06": 290.14, "PBEsol": 290.11}, {"member": "dried amorphous SiO₂, with strained, exposed Si and 1.4 free OH per nm²", "note": "1s of C in HfCp2Cl2, bonded to H, 2 C and Hf; its sort is unchecked against measurements", "r²SCAN": 291.11, "HSE06": 291.21, "PBEsol": 291.14}], "agreement": {"margin": 0.1, "all methods": {"on_each_member's_sign": {"agree": 2, "disagree": 0}, "on_each_pair's_order": {"agree": 1, "disagree": 0}}, "HSE06 against r²SCAN": {"on_each_member's_sign": {"agree": 2, "disagree": 0}, "on_each_pair's_order": {"agree": 1, "disagree": 0}, "mean_difference": 0.085, "mean_absolute_difference_as_percent_of_the_mean_size": 0.0, "mean_absolute_difference_in_changes_between_members_as_percent_of_their_mean_size": 2.9}, "PBEsol against r²SCAN": {"on_each_member's_sign": {"agree": 2, "disagree": 0}, "on_each_pair's_order": {"agree": 1, "disagree": 0}, "mean_difference": 0.035, "mean_absolute_difference_as_percent_of_the_mean_size": 0.0, "mean_absolute_difference_in_changes_between_members_as_percent_of_their_mean_size": 1.0}}}, {"quantity": "shift from free HfCp2Cl2's C bonded to H, 2 C and Hf, in eV", "methods_and_checks": ["Plane-wave PAW DFT in VASP 6.6.1, as the difference of total energies with and without a core hole, corrected on a surface for the hole's periodic images. Each functional takes the same structure, which r²SCAN+rVV10 in our DFT code relaxed, mostly from a learned potential's proposal. Each element's binding energies are tied to one measured line, so the functionals' agreement on their size shows little, and it's their changes between members that test them. The runs have a frozen core, and on our test molecules r²SCAN's 2p shifts of Al, Si, P and S were on average 6 to 7% larger than all-electron PySCF's, by up to 0.6 eV, and some metals' were off by as large a share or more. A small shift whose initial- and final-state parts nearly cancel can be off by a larger one. A member with unlike atoms of an element gives the sort that its note names. Unless the quantity names an element, that atom can be of another element from one member to the next, as the one that binds comes first. Outside metals each face has its own zero, its vacuum level, so a change of binding energy between faces includes that of their potentials, and spectra wouldn't show it as it stands. Members can differ in their site and coverage, and their own records have the known errors."], "members": [{"member": "amorphous SiO₂ with 4.1 OH per nm²", "note": "1s of C in HfCp2Cl2 (which has no bond to the surface), bonded to H, 2 C and Hf; counted from free HfCp2Cl2's C bonded to H, 2 C and Hf; its sort is unchecked against measurements", "r²SCAN": -0.47, "HSE06": -0.48, "PBEsol": -0.5}, {"member": "dried amorphous SiO₂, with strained, exposed Si and 1.4 free OH per nm²", "note": "1s of C in HfCp2Cl2, bonded to H, 2 C and Hf; counted from free HfCp2Cl2's C bonded to H, 2 C and Hf; its sort is unchecked against measurements", "r²SCAN": 0.57, "HSE06": 0.6, "PBEsol": 0.52}], "agreement": {"margin": 0.1, "all methods": {"on_each_member's_sign": {"agree": 2, "disagree": 0}, "on_each_pair's_order": {"agree": 1, "disagree": 0}}, "HSE06 against r²SCAN": {"on_each_member's_sign": {"agree": 2, "disagree": 0}, "on_each_pair's_order": {"agree": 1, "disagree": 0}, "mean_difference": 0.01, "mean_absolute_difference_as_percent_of_the_mean_size": 3.8, "mean_absolute_difference_in_changes_between_members_as_percent_of_their_mean_size": 3.8}, "PBEsol against r²SCAN": {"on_each_member's_sign": {"agree": 2, "disagree": 0}, "on_each_pair's_order": {"agree": 1, "disagree": 0}, "mean_difference": -0.04, "mean_absolute_difference_as_percent_of_the_mean_size": 7.7, "mean_absolute_difference_in_changes_between_members_as_percent_of_their_mean_size": 1.9}}}]}